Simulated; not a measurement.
{"formula": "NaTbS2", "space_group": "R-3m", "property": "electronic permittivity and Born charges", "method": {"name": "HSE06 perturbation theory, with the ions held, on the structure from r²SCAN", "program": "our DFT code", "known_error": "In our tests of HSE06 on 19 crystals without moments, the electronic permittivity was typically 2% from the measured one, and at worst 35% too low, but no tested crystal had 4f in the core."}, "notes": ["The indices and the reflectance, at normal incidence, hold well below the gap and above the vibrations, and the polarisability is by Clausius and Mossotti's relation. A single permittivity is a mean over directions, and the single index and the reflectance follow from the mean electronic permittivity. The principal indices are listed lowest first, and the birefringence is their spread.", "Tensors have x along a and y in the plane of a and b, and a Born tensor is that of the atom at its site's listed position, with a row for each direction of the field.", "The structure's stability wasn't tested in HSE06.", "The remaining notes are on the crystal's structure and ground state.", "Tb is calculated as trivalent, with its 4f electrons held in the core, so their moment and levels are left out. Its PAW file is pslibrary's, regenerated with an added f projector that was set by agreement with VASP.", "The gap in r²SCAN is usually too narrow, but the 4f levels that are left out, above all Pr's and Tb's, can really lie inside a wide gap, and make the real one narrower still."], "caution": "The crystal's structure or ground state is in some doubt; see the notes after the results.", "values": {"electronic_permittivity": 4.68, "refractive_index": 2.16, "principal_refractive_indices": [1.996, 2.243, 2.243], "birefringence": 0.247, "reflectance_below_the_gap": 0.135, "electronic_polarisability_Å3_per_formula_unit": 12.0, "electronic_permittivity_tensor": [[5.03, 0, 0], [0, 5.03, 0], [0, 0, 3.98]], "born_charges_e": [{"site": "Na", "mean": 1.26, "tensor": [[1.08, 0, 0], [0, 1.08, 0], [0, 0, 1.61]]}, {"site": "Tb", "mean": 3.5, "tensor": [[4.22, 0, 0], [0, 4.22, 0], [0, 0, 2.07]]}, {"site": "S", "mean": -2.38, "tensor": [[-2.65, 0, 0], [0, -2.65, 0], [0, 0, -1.84]]}]}, "structure": {"cell": {"a": 3.99, "c": 19.867}, "sites": [["Na", "3a", 0, 0, 0], ["Tb", "3b", 0, 0, 0.5], ["S", "6c", 0, 0, 0.2431]], "relaxed_in": "r²SCAN", "starting_structure": "a calculated one from the Materials Project"}, "ground_state": {"method": "r²SCAN", "program": "our DFT code", "energy_above_hull_meV_per_atom": 0, "magnetic_order_without_4f_moments": "none"}, "notes_on_the_results": {"notes": ["The remaining notes are on the crystal's structure and ground state.", "Learned potentials relaxed some other structures of this formula and put them higher, and DFT didn't calculate them, so one may still be lower."]}, "run_times": {"this_property": ["Our DFT code, HSE06 single point (4 atoms, 32 k-points): 7 s on 16 vCPUs (AMD EPYC).", "Our DFT code, HSE06 DFPT permittivity and Born charges with their ground state (4 atoms, 32 k-points, 256-point k-mesh for the field's response in a reduced basis, 400-point k-mesh for the sum of the electric susceptibility, 3×3×3 k-mesh for the exact exchange in that response): 3.5 min on 16 vCPUs (AMD EPYC).", "Together these used 57 vCPU-minutes."]}}